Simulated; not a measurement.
{"formula": "Ca3Sn2S7", "space_group": "Pbam", "property": "band gap", "method": {"name": "HSE06, without phonons or spin–orbit coupling, but for the values that name the coupling", "program": "dft", "known_error": "In our tests on 150 semiconductors to which it gave 1 to 4 eV, HSE06 missed the measured gap by 0.3 eV on average, and was up to about 1 eV too narrow in ionic ones."}, "notes": ["The change that spin–orbit coupling makes to the gap is from HSE06 made self-consistent with it.", "Coordinates of k are in the reciprocal axes of the conventional cell."], "caution": "The crystal's structure or ground state is in some doubt; see the notes after the results.", "structure": {"cell": {"a": 11.305, "b": 12.496, "c": 3.857}, "sites": [["Ca", "2a", 0, 0, 0], ["Ca", "4g", 0.1132, 0.3469, 0], ["Sn", "4h", 0.2146, 0.6052, 0.5], ["S", "2d", 0, 0.5, 0.5], ["S", "4g", 0.1435, 0.7082, 0], ["S", "4h", 0.0815, 0.1767, 0.5], ["S", "4h", 0.2054, 0.9285, 0.5]], "relaxed_in": "r²SCAN", "starting_structure": "a calculated one from the Alexandria database"}, "values": {"band_gap_eV": 1.44, "gap_type": "indirect", "valence_top_at": "zone-boundary point k = (0.5, 0.5, 0.5)", "conduction_bottom_at": "Γ", "least_direct_gap_eV": 1.59, "least_direct_gap_at": "Γ", "band_gap_with_spin_orbit_eV": 1.44, "least_direct_gap_with_spin_orbit_eV": 1.59}, "ground_state": {"method": "r²SCAN", "program": "dft", "energy_above_hull_meV_per_atom": 78, "band_gap_eV": 0.98, "band_gap_with_spin_orbit_eV": 0.98, "magnetic_order": "none"}, "notes_on_the_results": {"notes": ["The remaining notes are on the crystal's structure and ground state.", "Another structure of this formula, one from the Materials Project in space group Ima2, lies 42 meV per atom below the crystal."]}, "run_times": {"this_property": ["HSE06 single point with band energies (24 atoms, 32 k-points, bands at 1 k-point): 24 s on 32 vCPUs (Intel Xeon).", "HSE06 single point (24 atoms, 6 k-points): 13 s on 16 vCPUs (AMD EPYC).", "HSE06+SOC single point (24 atoms, 6 k-points): 66 s on 16 vCPUs (AMD EPYC).", "Together these used 34 vCPU-minutes."]}}